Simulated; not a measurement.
{"formula": "FeRuIr2", "space_group": "P4/mmm", "property": "orbital make-up of the electronic states", "method": {"name": "r²SCAN, with Löwdin's projections of the states", "program": "our DFT code", "known_error": "In our tests on 61 crystals, our DFT code and VASP agreed within 0.05 eV on a centre and 1 point on a share nine times in ten, but another choice of orbitals often changes a share by 10 to 60% of itself, and typically moves a centre by 0.1 eV, or by 0.3 for an early metal's d and 0.7 for a metal's p."}, "notes": ["Our DFT code projects the states on free atoms' orbitals, made orthogonal by Löwdin's method, and our own script averages over energy, so counts and shares are approximate.", "A shell's centre is the mean energy of the middle 80% of its filled states, over all its element's atoms, and its marks are the means around their 10% and 90% points. Its count includes its share of the bonds, so a formally empty shell has one too.", "Energies are from the Fermi level, and states are counted down to −12 eV. A shell may have gaps between its marks, so its centre is a mean and needn't be a level. Weight in a distant band can pull a mark far out, and the centre too.", "Densities of states are of both spins, and are converged to about 5%, except beside narrow peaks and in dips. Those at the Fermi level are averaged over about 0.1 eV, so beside a steep edge they take in its tail.", "The rest of the states lies in shells that aren't named, such as most elements' outer s, or in no orbital, as between the atoms. Most metals' empty p shells aren't projected on, so their neighbours' counts and shares take in part of that weight.", "These states are calculated without spin–orbit coupling, which would split Ir 5d.", "The remaining notes are on the crystal's structure and ground state.", "r²SCAN puts the magnetic metals Cr, Fe and Co too low in energy beside many of their compounds, so one that has been made can seem unstable, most of all where that element is among its competing phases.", "r²SCAN can give a metal moments that are too large, or that the real one lacks, and can choose the wrong order."], "values": {"filled_shells": {"Fe 3d": {"electrons_per_atom": 6.5, "centre_eV": -3.61, "lower_mark_eV": -5.8, "upper_mark_eV": -1.1}, "Ru 4d": {"electrons_per_atom": 7.2, "centre_eV": -3.32, "lower_mark_eV": -6.3, "upper_mark_eV": -0.7}, "Ir 5d": {"electrons_per_atom": 7.9, "centre_eV": -3.73, "lower_mark_eV": -6.3, "upper_mark_eV": -1.0}}, "states_at_the_fermi_level_per_eV_per_atom": 0.69, "mean_states_per_eV_per_atom_in_ranges_from_the_fermi_level": {"−1.5 to 0 eV": 0.93, "−0.3 to 0 eV": 0.84, "0 to 0.3 eV": 0.77, "0 to 1.5 eV": 1.2}, "shares_at_the_fermi_level_percent": {"Ir 5d": 38, "Ru 4d": 34, "Fe 3d": 21, "the rest": 7}, "states_at_the_fermi_level_per_eV_per_atom_of_its_element": {"Fe 3d": 0.57, "Ru 4d": 0.93, "Ir 5d": 0.53}}, "structure": {"cell": {"a": 2.71, "c": 7.373}, "sites": [["Fe", "1a", 0, 0, 0], ["Ru", "1b", 0, 0, 0.5], ["Ir", "2h", 0.5, 0.5, 0.2443]], "relaxed_in": "r²SCAN", "starting_structure": "a calculated one from the Alexandria database"}, "ground_state": {"method": "r²SCAN", "program": "our DFT code", "energy_above_hull_meV_per_atom": 47, "magnetic_order": "antiferromagnetic"}, "notes_on_the_results": {"notes": ["Within 1.5 eV of the Fermi level the density of states, per eV and atom and averaged over about 0.1 eV, is highest (1.91) at +1.15 eV. Within 1.5 eV of the Fermi level it is lowest (0.68) at +0.05 eV."]}, "run_times": {"this_property": ["Our DFT code, r²SCAN single point with density of states (8 atoms, 10×10×10 k-mesh, 18×18×18 k-mesh for the density of states, spin-polarised): 33 s on 16 vCPUs (AMD EPYC)."]}}